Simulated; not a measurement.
{"formula": "BaGa4O7", "space_group": "Pmn2_1", "property": "effective masses", "method": {"name": "r²SCAN without spin–orbit coupling or phonons, as the bare bands' conductivity masses, averaged over each edge's carriers at 300 K", "program": "The DFT code and BoltzTraP2 26.3.1", "known_error": "We have no test on bands as narrow as its holes', whose masses depend strongly on the functional, and whose real carriers often hop as small polarons, while in our tests the electrons' masses of 12 semiconductors were 8% off HSE06's."}, "notes": ["A carrier's mass is the harmonic mean over directions.", "The distance to the next band is the least at one k-point, among the states within 0.1 eV of the edge.", "Values are capped at 50 mₑ. A heavier mass is only rough, and the interpolation's noise can make it far too light.", "The remaining notes are on the crystal's structure and ground state.", "The gap in r²SCAN is typically 20 to 30% too narrow, by our tests."], "structure": {"cell": {"a": 13.109, "b": 5.237, "c": 4.985}, "sites": [["Ba", "2a", 0, 0.1772, 0], ["Ga", "4b", 0.1172, 0.6782, 0.4955], ["Ga", "4b", 0.249, 0.1871, 0.4841], ["O", "2a", 0, 0.8244, 0.3799], ["O", "4b", 0.1265, 0.7232, 0.8597], ["O", "4b", 0.1282, 0.3399, 0.4109], ["O", "4b", 0.2319, 0.8505, 0.3551]], "relaxed_in": "r²SCAN", "starting_structure": "a calculated one from the Alexandria database"}, "values": {"electron_mass_mₑ": 0.36, "electron_masses_by_direction_mₑ": {"along c": 0.36, "along a": 0.37, "along b": 0.37}, "electron_density_of_states_mass_mₑ": 0.36, "effective_density_of_conduction_states_at_300_K_per_cm3": 5.4e+18, "conduction_bottom_at": "Γ", "distance_to_the_next_conduction_band_eV": 1.01, "hole_mass_mₑ": 5.0, "hole_masses_by_direction_mₑ": {"along c": 2.2, "along b": 7.1, "along a": "over 50"}, "hole_density_of_states_mass_mₑ": 6.3, "effective_density_of_valence_states_at_300_K_per_cm3": 4e+20, "valence_top_at": "Γ", "distance_to_the_next_valence_band_eV": 0.0}, "ground_state": {"method": "r²SCAN", "program": "dft", "energy_above_hull_meV_per_atom": 37, "magnetic_order": "none"}, "notes_on_the_results": {"notes": ["Holes, whose edge lies at Γ: 2.20 mₑ along c, 7.09 along b and 120 along a, with a harmonic mean of 4.97. Their density-of-states mass, with all bands and valleys, is 6.31 mₑ. At the edge's own wavevector, the next band lies 0.02 eV lower. Among the states within 0.1 eV of the edge, that vertical distance falls to zero.", "The remaining notes are on the crystal's structure and ground state.", "The crystal lies 37 meV per atom above another structure of this formula, one built by analogy with a form of BaFe₄O₇, in space group P6_3/m."]}, "run_times": {"this_property": ["r²SCAN single point with band energies, 5 runs (24 atoms, 32 k-points): from 16 s (bands at 40 k-points) to 61 s (bands at 320 k-points) on 16 vCPUs (AMD EPYC), summing to 3.0 min.", "r²SCAN single point with band energies, 2 runs (24 atoms, 32 k-points): 16 s (bands at 1 k-point) and 19 s (bands at 4 k-points) on 4 vCPUs (AMD EPYC).", "BoltzTraP2, band interpolation and Boltzmann transport (24 atoms, 9 bands, 208 irreducible k-points): 14 s on 4 vCPUs (Intel Xeon).", "Together these used 52 vCPU-minutes."]}}